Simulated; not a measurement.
{"material": "β-Al₀.₇₅Ga₁.₂₅O₃/β-Al₁.₅In₀.₂₅Ga₀.₂₅O₃ on β-Ga₂O₃(001)", "family": "junctions of β-Ga₂O₃'s alloys", "design": {"substrate": "beta-Ga2O3", "face": "001", "first": "beta-Al0.75Ga1.25O3", "second": "beta-Al1.5In0.25Ga0.25O3"}, "junction": "β-Al₀.₇₅Ga₁.₂₅O₃/β-Al₁.₅In₀.₂₅Ga₀.₂₅O₃ on β-Ga₂O₃(001)", "structure": "β-gallia", "substrate": "β-Ga₂O₃", "face": "(001)", "method": {"program": "dft", "version": "0.2.0 for most permittivities and relaxations of superlattices", "settings": "PAW at 520 eV. Each layer is relaxed in r²SCAN as a strained bulk crystal. Its band edges are those of a dielectric-dependent hybrid, which is PBE0 with its share of exact exchange set once to the inverse of the layer's electronic permittivity in r²SCAN. r²SCAN adds the shifts from a finer k-mesh and from spin–orbit coupling. The potentials at the atoms of an r²SCAN superlattice line up the two layers, whose middles are held while the interfaces relax, and the barriers are the mean of its two interfaces'."}, "check_against_measurements": {"summary": "The barrier for electrons was compared with 10 measured junctions of β-(Al,Ga)₂O₃ on β-Ga₂O₃ (Bhuiyan et al., 2020, 2021 and 2023; Wakabayashi et al., 2018), each a valence offset from photoemission plus measured gaps, with up to 52% Al, which was rounded to eighths. Its mean error was 0.07 eV in a value and 0.12 eV in a change between two junctions, but nine of the ten come from one laboratory and are uncertain by 0.15 to 0.2 eV, and four are on (100), which isn't offered here since its calculated value depends by up to 0.2 eV on where the alloy's cell is cut. The barrier for holes, on which the type of alignment rests, failed its check, and the face's effect, alloys with In or more Al, other substrates and the gaps are unchecked.", "properties": {"barrier for electrons": {"bar": "met", "least_change_taken_as_resolved": "0.2 eV"}}, "failed": {"barrier for holes": "an error in a change of 0.133 eV, against a bar of 0.06 and 0.125 for predicting no change"}}, "warnings": "An alloy is one small ordered cell, the interfaces are undoped, and the atoms don't vibrate. Whether a layer could be grown, or would relax its strain, separate or take another structure, is untested.", "definitions": "The barrier for electrons is the second layer's conduction edge less the first's, and that for holes is the first's valence edge less the second's. Of the four methods, the last is the result, and the only one that the check against measurements speaks of. The substrate only sets the lattice in the plane. Strain is positive under tension, against a lattice that in an alloy is interpolated linearly between calculated ones.", "barriers_from_the_first_layer_into_the_second_eV": {"r²SCAN": {"electrons": 0.227, "holes": 0.068}, "HSE06": {"electrons": 0.162, "holes": 0.09}, "dielectric-dependent hybrid": {"electrons": 0.24, "holes": 0.256}, "that hybrid with spin–orbit coupling": {"electrons": 0.24, "holes": 0.256}}, "calculated_alignment": "straddling (type I)", "layers": [{"material": "β-Al₀.₇₅Ga₁.₂₅O₃", "is_an_ordered_model_of_an_alloy": true, "strains_along_the_cell_vectors_in_the_plane_percent": [1.39, 1.6], "principal_strains_in_the_plane_percent": [1.39, 1.6], "strain_along_the_growth_percent": -0.91, "mean_bonds_A": {"Al–O": 1.951, "Ga–O": 2.001, "Ga–O in tetrahedra": 1.852}, "electronic_permittivity_r2scan": 3.47, "share_of_exact_exchange": 0.288, "orbitals_of_the_edges_r2scan": {"valence": {"O 2p": 0.985, "Ga 3d": 0.01}, "conduction": {"O 2s": 0.305, "O 2p": 0.051, "Al 3s": 0.136, "Ga 4s": 0.499, "Ga 4p": 0.007}}, "gap_eV": {"r²SCAN": 3.466, "HSE06": 4.593, "dielectric-dependent hybrid": 5.713, "that hybrid with spin–orbit coupling": 5.714}, "structure_before_relaxing_A": {"symbols": ["O", "O", "O", "O", "O", "O", "O", "O", "O", "O", "O", "O", "Al", "Al", "Al", "Ga", "Ga", "Ga", "Ga", "Ga"], "cell": [[12.254, 0.0, 0.0], [0.0, 3.039, 0.0], [-1.366191, 0.0, 5.520521]], "positions": [[1.871629, 0.0, 0.607257], [7.998629, 1.5195, 0.607257], [5.726873, 0.0, 1.418774], [11.853873, 1.5195, 1.418774], [9.537033, 0.0, 2.412468], [3.410033, 1.5195, 2.412468], [1.350777, 0.0, 3.108053], [7.477777, 1.5195, 3.108053], [5.160936, 0.0, 4.101747], [-0.966064, 1.5195, 4.101747], [9.01618, 0.0, 4.913264], [2.88918, 1.5195, 4.913264], [7.658656, 0.0, 1.733444], [1.531656, 1.5195, 1.733444], [3.229153, 0.0, 3.787077], [9.356153, 1.5195, 3.787077], [10.871071, 0.0, 1.131707], [4.744071, 1.5195, 1.131707], [0.016738, 0.0, 4.388814], [6.143738, 1.5195, 4.388814]]}, "structure_after_relaxing_A": {"symbols": ["O", "O", "O", "O", "O", "O", "O", "O", "O", "O", "O", "O", "Al", "Al", "Al", "Ga", "Ga", "Ga", "Ga", "Ga"], "cell": [[12.254, 0.0, 0.0], [0.0, 3.039, 0.0], [-1.423292, 0.0, 5.519195]], "positions": [[1.825313, -0.0, 0.659228], [7.900598, 1.5195, 0.622212], [5.755457, 0.0, 1.426624], [11.926111, 1.5195, 1.457805], [9.458773, -0.0, 2.363012], [3.350921, 1.5195, 2.402538], [1.378149, 0.0, 3.118482], [7.427922, 1.5195, 3.07997], [5.038963, -0.0, 4.065921], [-1.004961, 1.5195, 4.092087], [8.993868, 0.0, 4.934544], [2.890735, 1.5195, 4.872104], [7.610368, -0.0, 1.720552], [1.530767, 1.5195, 1.757327], [3.196679, 0.0, 3.770167], [9.319588, 1.5195, 3.781582], [10.911313, 0.0, 1.178466], [4.745164, 1.5195, 1.137482], [-0.000288, 0.0, 4.392898], [6.051638, 1.5195, 4.358943]]}}, {"material": "β-Al₁.₅In₀.₂₅Ga₀.₂₅O₃", "is_an_ordered_model_of_an_alloy": true, "strains_along_the_cell_vectors_in_the_plane_percent": [1.26, 1.67], "principal_strains_in_the_plane_percent": [1.26, 1.67], "strain_along_the_growth_percent": -0.44, "mean_bonds_A": {"In–O": 2.14, "Al–O": 1.965, "Al–O in tetrahedra": 1.787, "Ga–O in tetrahedra": 1.836}, "electronic_permittivity_r2scan": 3.22, "share_of_exact_exchange": 0.311, "orbitals_of_the_edges_r2scan": {"valence": {"O 2p": 0.978, "Al 3p": 0.014}, "conduction": {"O 2s": 0.275, "O 2p": 0.114, "In 5s": 0.211, "Al 3s": 0.206, "Al 3p": 0.02, "Ga 4s": 0.166}}, "gap_eV": {"r²SCAN": 3.761, "HSE06": 4.844, "dielectric-dependent hybrid": 6.209, "that hybrid with spin–orbit coupling": 6.21}, "structure_before_relaxing_A": {"symbols": ["O", "O", "O", "O", "O", "O", "O", "O", "O", "O", "O", "O", "In", "Al", "Al", "Al", "Al", "Al", "Al", "Ga"], "cell": [[12.254, 0.0, 0.0], [0.0, 3.039, 0.0], [-1.323737, 0.0, 5.512489]], "positions": [[1.876299, 0.0, 0.606374], [8.003299, 1.5195, 0.606374], [5.737784, 0.0, 1.41671], [11.864784, 1.5195, 1.41671], [9.555585, 0.0, 2.408958], [3.428585, 1.5195, 2.408958], [1.374678, 0.0, 3.103531], [7.501678, 1.5195, 3.103531], [5.19248, 0.0, 4.095779], [-0.93452, 1.5195, 4.095779], [9.053964, 0.0, 4.906115], [2.926964, 1.5195, 4.906115], [7.671987, 0.0, 1.730922], [1.544987, 1.5195, 1.730922], [3.258277, 0.0, 3.781567], [9.385277, 1.5195, 3.781567], [10.879774, 0.0, 1.13006], [4.752774, 1.5195, 1.13006], [0.050489, 0.0, 4.382429], [6.177489, 1.5195, 4.382429]]}, "structure_after_relaxing_A": {"symbols": ["O", "O", "O", "O", "O", "O", "O", "O", "O", "O", "O", "O", "In", "Al", "Al", "Al", "Al", "Al", "Al", "Ga"], "cell": [[12.254, 0.0, 0.0], [0.0, 3.039, 0.0], [-1.327297, 0.0, 5.536211]], "positions": [[1.778498, -0.0, 0.619462], [8.036559, 1.5195, 0.446779], [5.494121, -0.0, 1.317706], [11.905941, 1.5195, 1.469155], [9.747141, 0.0, 2.512076], [3.322596, 1.5195, 2.342003], [1.352571, -0.0, 3.151841], [7.608629, 1.5195, 3.296823], [5.054987, -0.0, 3.994982], [-0.833032, 1.5195, 4.171937], [9.298006, 0.0, 5.017751], [2.930978, 1.5195, 4.856803], [7.639269, -0.0, 1.774129], [1.495725, 1.5195, 1.746437], [3.176817, -0.0, 3.73032], [9.554209, 1.5195, 3.902682], [11.007252, 0.0, 1.213133], [4.597473, 1.5195, 1.055332], [0.055614, 0.0, 4.427047], [6.043674, 1.5195, 4.31571]]}}], "superlattice": {"thicknesses_A": {"β-Al₀.₇₅Ga₁.₂₅O₃": 13.8, "β-Al₁.₅In₀.₂₅Ga₀.₂₅O₃": 13.8}, "atoms_held": [1, 4, 7, 10, 13, 16, 19, 21, 23, 25, 26, 28, 31, 34, 37, 39, 41, 44, 46, 48, 51, 53, 54, 56, 58, 60, 63, 66, 69, 72, 75, 78, 80, 82, 85, 88, 91, 93, 95, 98], "structure_before_relaxing_A": {"symbols": ["O", "O", "O", "O", "O", "O", "O", "O", "O", "O", "O", "O", "O", "O", "O", "O", "O", "O", "O", "O", "O", "O", "O", "O", "O", "O", "O", "O", "O", "O", "Al", "Al", "Al", "Al", "Al", "Al", "Al", "Al", "Ga", "Ga", "Ga", "Ga", "Ga", "Ga", "Ga", "Ga", "Ga", "Ga", "Ga", "Ga", "O", "O", "O", "O", "O", "O", "O", "O", "O", "O", "O", "O", "O", "O", "O", "O", "O", "O", "O", "O", "O", "O", "O", "O", "O", "O", "O", "O", "O", "O", "In", "In", "Al", "Al", "Al", "Al", "Al", "Al", "Al", "Al", "Al", "Al", "Al", "Al", "Al", "Al", "Al", "Ga", "Ga", "Ga"], "cell": [[12.254, 0.0, 0.0], [0.0, 3.039, 0.0], [5.377527, 0.0, 27.638515]], "positions": [[1.825313, 0.0, 0.659228], [12.656021, 0.0, 6.178423], [11.232729, 0.0, 11.697618], [7.900598, 1.5195, 0.622212], [6.477306, 1.5195, 6.141407], [5.054014, 1.5195, 11.660602], [5.755457, 0.0, 1.426624], [4.332165, 0.0, 6.945819], [2.908873, 0.0, 12.465014], [11.926111, 1.5195, 1.457805], [10.502819, 1.5195, 6.977], [9.079527, 1.5195, 12.496195], [9.458773, 0.0, 2.363012], [8.035481, 0.0, 7.882207], [6.612189, 0.0, 13.401402], [3.350921, 1.5195, 2.402538], [1.927629, 1.5195, 7.921733], [12.758337, 1.5195, 13.440928], [1.378149, 0.0, 3.118482], [12.208857, 0.0, 8.637677], [7.427922, 1.5195, 3.07997], [6.00463, 1.5195, 8.599165], [5.038963, 0.0, 4.065921], [3.615671, 0.0, 9.585116], [11.249039, 1.5195, 4.092087], [9.825747, 1.5195, 9.611282], [8.993868, 0.0, 4.934544], [7.570576, 0.0, 10.453739], [2.890735, 1.5195, 4.872104], [13.721443, 1.5195, 10.391299], [7.610368, 0.0, 1.720552], [6.187076, 0.0, 7.239747], [4.763784, 0.0, 12.758942], [1.530767, 1.5195, 1.757327], [12.361475, 1.5195, 7.276522], [10.938183, 1.5195, 12.795717], [3.196679, 0.0, 3.770167], [14.027387, 0.0, 9.289362], [9.319588, 1.5195, 3.781582], [7.896296, 1.5195, 9.300777], [10.911313, 0.0, 1.178466], [9.488021, 0.0, 6.697661], [8.064729, 0.0, 12.216856], [4.745164, 1.5195, 1.137482], [3.321872, 1.5195, 6.656677], [14.15258, 1.5195, 12.175872], [12.253712, 0.0, 4.392898], [10.83042, 0.0, 9.912093], [6.051638, 1.5195, 4.358943], [4.628346, 1.5195, 9.878138], [9.81062, 0.0, 17.185555], [8.483323, 0.0, 22.721766], [3.814681, 1.5195, 17.012872], [14.741384, 1.5195, 22.549083], [13.526243, 0.0, 17.883799], [12.198946, 0.0, 23.42001], [7.684063, 1.5195, 18.035248], [6.356766, 1.5195, 23.571459], [5.525263, 0.0, 19.078169], [16.451966, 0.0, 24.61438], [11.354718, 1.5195, 18.908096], [10.027421, 1.5195, 24.444307], [10.71199, 0.0, 14.181723], [9.384693, 0.0, 19.717934], [8.057396, 0.0, 25.254145], [4.714048, 1.5195, 14.326705], [15.640751, 1.5195, 19.862916], [14.313454, 1.5195, 25.399127], [14.414406, 0.0, 15.024864], [13.087109, 0.0, 20.561075], [11.759812, 0.0, 26.097286], [8.526387, 1.5195, 15.201819], [7.19909, 1.5195, 20.73803], [5.871793, 1.5195, 26.274241], [6.403425, 0.0, 16.047633], [5.076128, 0.0, 21.583844], [16.002831, 0.0, 27.120055], [12.290397, 1.5195, 15.886685], [10.9631, 1.5195, 21.422896], [9.635803, 1.5195, 26.959107], [15.671391, 0.0, 18.340222], [14.344094, 0.0, 23.876433], [9.527847, 1.5195, 18.31253], [8.20055, 1.5195, 23.848741], [12.536236, 0.0, 14.760202], [11.208939, 0.0, 20.296413], [9.881642, 0.0, 25.832624], [6.659628, 1.5195, 14.932564], [5.332331, 1.5195, 20.468775], [16.259034, 1.5195, 26.004986], [6.785374, 0.0, 17.779226], [5.458077, 0.0, 23.315437], [12.629595, 1.5195, 17.621425], [11.302298, 1.5195, 23.157636], [9.415033, 0.0, 15.456929], [8.087736, 0.0, 20.99314], [6.760439, 0.0, 26.529351], [3.149093, 1.5195, 15.345592], [14.075796, 1.5195, 20.881803], [12.748499, 1.5195, 26.418014]]}, "structure_after_relaxing_A": {"symbols": ["O", "O", "O", "O", "O", "O", "O", "O", "O", "O", "O", "O", "O", "O", "O", "O", "O", "O", "O", "O", "O", "O", "O", "O", "O", "O", "O", "O", "O", "O", "Al", "Al", "Al", "Al", "Al", "Al", "Al", "Al", "Ga", "Ga", "Ga", "Ga", "Ga", "Ga", "Ga", "Ga", "Ga", "Ga", "Ga", "Ga", "O", "O", "O", "O", "O", "O", "O", "O", "O", "O", "O", "O", "O", "O", "O", "O", "O", "O", "O", "O", "O", "O", "O", "O", "O", "O", "O", "O", "O", "O", "In", "In", "Al", "Al", "Al", "Al", "Al", "Al", "Al", "Al", "Al", "Al", "Al", "Al", "Al", "Al", "Al", "Ga", "Ga", "Ga"], "cell": [[12.254, 0.0, 0.0], [0.0, 3.039, 0.0], [5.377527, 0.0, 27.638515]], "positions": [[1.797219, 0.0, 0.606386], [12.656021, 0.0, 6.178423], [11.217196, 0.0, 11.716034], [7.884109, 1.5195, 0.651463], [6.477306, 1.5195, 6.141407], [5.105571, 1.5195, 11.677664], [5.747098, 0.0, 1.402857], [4.332165, 0.0, 6.945819], [2.954883, 0.0, 12.492721], [11.924021, 1.5195, 1.495699], [10.502819, 1.5195, 6.977], [9.073865, 1.5195, 12.488633], [9.456603, 0.0, 2.361085], [8.035481, 0.0, 7.882207], [6.674223, 0.0, 13.496791], [3.343853, 1.5195, 2.380402], [1.927629, 1.5195, 7.921733], [12.745877, 1.5195, 13.439543], [1.380166, 0.0, 3.112514], [12.208857, 0.0, 8.637677], [7.425604, 1.5195, 3.087959], [6.00463, 1.5195, 8.599165], [5.038288, 0.0, 4.053876], [3.615671, 0.0, 9.585116], [11.246018, 1.5195, 4.106137], [9.825747, 1.5195, 9.611282], [8.993868, 0.0, 4.934544], [7.567403, 0.0, 10.460269], [2.890735, 1.5195, 4.872104], [13.734588, 1.5195, 10.405276], [7.600532, 0.0, 1.750135], [6.187076, 0.0, 7.239747], [4.844528, 0.0, 12.797516], [1.527783, 1.5195, 1.728345], [12.361475, 1.5195, 7.276522], [10.917975, 1.5195, 12.81644], [3.188437, 0.0, 3.764439], [14.027387, 0.0, 9.289362], [9.328425, 1.5195, 3.785312], [7.896296, 1.5195, 9.300777], [10.922168, 0.0, 1.182669], [9.488021, 0.0, 6.697661], [8.060679, 0.0, 12.22914], [4.7305, 1.5195, 1.112411], [3.321872, 1.5195, 6.656677], [14.171791, 1.5195, 12.192546], [12.253712, 0.0, 4.392898], [10.828733, 0.0, 9.925561], [6.051638, 1.5195, 4.358943], [4.635083, 1.5195, 9.895193], [9.780304, 0.0, 17.167454], [8.483323, 0.0, 22.721766], [3.834805, 1.5195, 16.995915], [14.741384, 1.5195, 22.549083], [13.526243, 0.0, 17.883799], [12.189822, 0.0, 23.416695], [7.684063, 1.5195, 18.035248], [6.358422, 1.5195, 23.58159], [5.525263, 0.0, 19.078169], [16.440141, 0.0, 24.589036], [11.354718, 1.5195, 18.908096], [10.040625, 1.5195, 24.453457], [10.732808, 0.0, 14.206344], [9.384693, 0.0, 19.717934], [8.075435, 0.0, 25.263022], [4.702814, 1.5195, 14.159717], [15.640751, 1.5195, 19.862916], [14.299087, 1.5195, 25.420074], [14.436231, 0.0, 15.071384], [13.087109, 0.0, 20.561075], [11.813135, 0.0, 26.131144], [8.467907, 1.5195, 15.14491], [7.19909, 1.5195, 20.73803], [5.862368, 1.5195, 26.272611], [6.354977, 0.0, 16.030222], [5.076128, 0.0, 21.583844], [15.94878, 0.0, 27.03054], [12.284143, 1.5195, 15.915283], [10.9631, 1.5195, 21.422896], [9.68948, 1.5195, 26.95656], [15.671391, 0.0, 18.340222], [14.309388, 0.0, 23.884318], [9.527847, 1.5195, 18.31253], [8.207717, 1.5195, 23.85665], [12.57015, 0.0, 14.816314], [11.208939, 0.0, 20.296413], [9.927316, 0.0, 25.836437], [6.561949, 1.5195, 14.898889], [5.332331, 1.5195, 20.468775], [16.252504, 1.5195, 25.946285], [6.776884, 0.0, 17.766537], [5.458077, 0.0, 23.315437], [12.639309, 1.5195, 17.634551], [11.302298, 1.5195, 23.157636], [9.378797, 0.0, 15.434789], [8.087736, 0.0, 20.99314], [6.765295, 0.0, 26.524034], [3.211803, 1.5195, 15.293761], [14.075796, 1.5195, 20.881803], [12.78753, 1.5195, 26.538108]]}}, "run_times": ["r²SCAN relaxation of a strained layer in the DFT code, 2 runs (20 atoms): 44 to 46 s each on 16 vCPUs (AMD EPYC).", "r²SCAN bands and permittivity of a strained layer in the DFT code, 2 runs (20 atoms): 68 to 144 s each on 16 vCPUs (AMD EPYC, Intel Xeon).", "r²SCAN, HSE06, dielectric-dependent hybrid and spin–orbit levels of a strained layer in the DFT code, 2 runs (20 atoms): 65 to 126 s each on 16 vCPUs (AMD EPYC, Intel Xeon).", "r²SCAN relaxation of the superlattice (100 atoms): 63 s on 16 vCPUs (AMD EPYC)."]}